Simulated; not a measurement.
{"formula": "Ti5C3As2", "space_group": "R-3m", "property": "optical response and colour of a metal", "method": {"name": "r²SCAN", "program": "dft", "known_error": "In our tests on 21 metals, its reflectance near 633 nm missed the measured one by 4 percentage points in the median, but by 19 to 28 in copper, TiN and AuAl₂, and in an earlier test by 38 in VN."}, "notes": ["The spectrum is that of independent particles, without local fields or spin–orbit coupling. The free electrons' damping isn't calculated, but taken as 0.1 eV. The transitions between bands are smeared by 0.1 eV, and their lifetimes, which would smooth peaks and dips, are left out.", "A reflectance is a flat surface's at normal incidence, and the colour is that of its mirror reflection in daylight. They and ε are means over polarisations. The film is free-standing and has that mean ε, and the sunlight is AM1.5G. The sphere is far smaller than the wavelength, and a value for a range is a mean over photon energy.", "The lowest plasmon is taken as the first energy at which ε₁ rises through zero with an ε₂ under 2, or under 5 if that zero is sharp. The strongest peak of energy loss can lie far higher. Over 8 eV ε₁ often grazes zero, so the plasmon can be many eV wide, and another zero could have counted. Its energy hasn't been tested against measurement."], "values": {"unscreened_plasma_energy_of_free_electrons_eV": 3.69, "polarisation_of_plasmon_and_onset": "none, as they are those of the mean ε", "lowest_plasmon_eV": 21.56, "interband_onset_eV": null, "reflectance_percent": {"450 nm": 48, "550 nm": 47, "633 nm": 51, "650 nm": 52}, "permittivity_at_633_nm": {"ε1": 1.9, "ε2": 19}, "interband_ε2": {"0.5 eV": 57, "0.75 eV": 32, "1 eV": 27, "1.25 eV": 25, "1.5 eV": 24, "2 eV": 18, "3 eV": 15, "5 eV": 11}, "colour_CIELAB": {"L*": 75, "a*": 3, "b*": 1, "C*": 3}, "sunlight_absorbed_by_an_opaque_piece_percent": 46, "daylight_through_a_10_nm_film_percent": 26, "width_of_hyperbolic_range_eV": 0.0, "absorption_of_a_small_sphere_in_water_um2_per_um3": {"400 to 700 nm": 14, "700 to 1350 nm": 5.3}, "mean_interband_ε2_from_800_to_2500_nm": 30}, "structure": {"cell": {"a": 3.171, "c": 43.411}, "sites": [["Ti", "3a", 0, 0, 0], ["Ti", "6c", 0, 0, 0.1928], ["Ti", "6c", 0, 0, 0.2793], ["C", "3b", 0, 0, 0.5], ["C", "6c", 0, 0, 0.3625], ["As", "6c", 0, 0, 0.0973]], "relaxed_in": "r²SCAN", "starting_structure": "a calculated one, made by putting other elements into a structure from the Materials Project or the Crystallography Open Database and relaxing it with the learned potential PET-OMat"}, "ground_state": {"method": "r²SCAN", "program": "dft", "energy_above_hull_meV_per_atom": 6, "magnetic_order": "none"}, "notes_on_the_results": {"notes": ["The free electrons' plasma energy is 3.69 eV (3.7 across c and 3.8 along c). The mean ε₁ first rises through zero at 0.99 eV, but with an ε₂ of 28 that is too damped to count as a plasmon. The lowest zero that is sharp, or has little loss, is the plasmon at 21.56 eV.", "The mean ε₂ of the transitions between bands is already over 1 at 0.3 eV, the lowest energy that is looked at, so no onset is given. A clear window, in which it stays under 1 just above the plasmon, is looked for only where the plasmon lies under 5 eV.", "The absorption of a small sphere of it in water has no strong, clear peak between 0.5 and 5 eV, but rises to 46 μm² per μm³ by 5 eV. The sphere's plasmon needs ε₁ near −3.5 and a small ε₂.", "From 4.31 eV to 4.98 eV, ε₁ is negative for one polarisation and positive for another, and that is the widest of several such stretches. But to count as hyperbolic it has to be larger in size than ε₂ in both, and no such range is 0.05 eV wide. Within that stretch it comes nearest at 4.78 eV, where ε is −1.1 + 10i across c and 1.5 + 14i along c."]}, "run_times": {"this_property": ["r²SCAN single point with independent-particle optics (10 atoms, 484 k-points, 66 empty bands, k·p interpolation between the k-points): 13 min on 4 vCPUs (AMD EPYC)."]}}